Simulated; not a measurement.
{"fragment": "Al(Me-amd)(CH3)2", "formula": "AlC6H15N2", "abbreviations": {"Me-amd": "N,N'-dimethylacetamidinate, C4H9N2"}, "face": "Ru(0001)", "about": "Part of a network of reactions for the thermal atomic layer deposition of Ru on itself. The slab was cut from the crystal at rev-vdW-DF2's lattice (a = 2.711, c = 4.276 Å), and is 6.4 Å thick, with its lowest 50% of atoms held. In rev-vdW-DF2's tests of this slab with Cl, CO and an adatom, a finer k-mesh than the energies' moved an energy of adsorption by up to 0.01 eV (0.5%), a wider cell (where the site was the same) by 0.01 eV (0.6%), and more held layers by 0.07 eV (3.3%), where the percentages are of those energies' mean size.", "method": "Plane-wave PAW DFT. rev-vdW-DF2 made the structures and vibrations, from starts that learned potentials proposed, and r²SCAN+rVV10, optB88-vdW and RPBE are single points on those structures. optB88-vdW is close kin to rev-vdW-DF2, so their agreement shows little, and RPBE has no dispersion, so it binds large fragments too weakly. A star marks what is adsorbed. Each fragment is alone in its cell on a clean face, where a film that grows is crowded and rough. Energies are electronic, with no zero-point energy unless they say so. The slab is Ru64, with its lowest 32 atoms held, in a cell of 1.02 nm² by 25 Å, with a dipole correction. Its k-mesh is 2×2 shifted for structures and 3×3 shifted for energies, which are extrapolated from a Gaussian smearing of 0.2 eV. Each energy had a search for lower electronic states. rev-vdW-DF2's also tested for a magnet, and the other methods have spin only where it found one. Free molecules and solids were relaxed in rev-vdW-DF2 too, in cells and meshes of their own, and each method has one cutoff for them and the slab. Atoms count as bonded within 1.22 times the sum of their covalent radii plus 0.1 Å, and hollows of different stacking aren't told apart. Wavenumbers are with the slab held still, so by the reduced mass the stretch of a bond to one of its atoms is too low, by up to about half where that atom is much the lighter.", "search": "The learned potential PET-MAD relaxed 112 starts, which were made by docking it at random sites. It then tried 96 changes to the lowest. Another learned potential relaxed 144 more starts. DFT relaxed 6 of the proposed structures.", "known_errors": ["Against 9 binding energies of H, O and small molecules on Ru, Rh and Ir, derived from measurements, the mean absolute error was 0.33 eV (29% of the mean size) in rev-vdW-DF2, 0.49 (43%) in r²SCAN+rVV10, 0.33 (29%) in optB88-vdW and 0.29 (25%) in RPBE. In rev-vdW-DF2, all of them were too strong. RPBE's error is mostly that of NH₃ and two alkanes, which it binds too weakly or not at all. In rev-vdW-DF2, 7 differences between them of over 0.2 eV (0.61 on average) were 25% off, and 100% had the right sign. So rev-vdW-DF2 missed our pass mark (0.2 eV and 25%, with differences under 50% off and 85% right in sign). Trends between faces are barely tested. No measured case had a halogen, a precursor or a large ligand, or was on Mo or a compound.", "In all 26 whole reactions that were checked against tabulated enthalpies (of metal halides, carbonyls and RuO₄), all four methods put the way from the gaseous precursor to the film too far uphill, by a mean 1.6 to 1.9 eV a molecule (47% to 57% of the mean size). Their spread doesn't show this error, and how it's shared among the steps is unknown.", "A random 75 early fragments were searched again, about three times as hard and from another seed. In rev-vdW-DF2 that found a state over 0.1 eV lower (3% of a mean formation energy) in 6 of them, by at most 0.8 eV. The larger ones among them had had about 50 to 65 starts on PET-MAD, where later ones have 112."], "first_starts_that_became_something_else_on_PET-MAD": {"Al(Me-amd)(CH3)* + CH3*": 45, "Al(Me-amd)* + 2 CH3*": 1}, "adsorption_energy_eV": {"reaction": "Al(Me-amd)(CH3)2(g) → Al(Me-amd)(CH3)2*", "rev-vdW-DF2": -2.69, "r²SCAN+rVV10": -3.17, "optB88-vdW": -2.48, "RPBE": -0.01, "range": "3.16 eV, 151% of their mean size (0.69 eV without RPBE)", "signs": "too near zero to tell"}, "formation_energy_eV": {"reaction": "Al(solid) + 6 CH4(g) + 2 NH3(g) → Al(Me-amd)(CH3)2* + 7.5 H2(g)", "rev-vdW-DF2": 1.9, "r²SCAN+rVV10": 2.08, "optB88-vdW": 1.81, "RPBE": 5.63, "range": "3.82 eV, 134% of their mean size (0.27 eV without RPBE)", "signs": "agree"}, "desorption": {"about": "Whole, by detailed balance with an ideal gas, assuming that every collision sticks with no barrier, on 15 sites a nm². It may react sooner. The adsorbate's atoms vibrate harmonically on a rigid slab, with imaginary modes and those under 50 cm⁻¹ raised to that, which understates the entropy of what is loosely bound.", "°C": [200, 300, 400], "rev-vdW-DF2_zero_point_change_on_adsorbing_eV": -0.01, "free_energy_of_adsorption_at_10_Pa_eV": {"rev-vdW-DF2": [-1.01, -0.65, -0.3], "r²SCAN+rVV10": [-1.49, -1.13, -0.78], "optB88-vdW": [-0.8, -0.44, -0.08]}, "log10_rate_constant_per_s": {"rev-vdW-DF2": [-6.9, -1.9, 1.5], "r²SCAN+rVV10": [-12.1, -6.2, -2.1], "optB88-vdW": [-4.7, -0.1, 3.1], "range": [7.4, 6.1, 5.2]}, "unbound_at_this_structure_or_too_weakly_bound_for_a_rate_in": ["RPBE"]}, "in_rev-vdW-DF2": {"bonded": "Al to 3 Ru; C to 2 Ru; H to 1 Ru; N to 1 Ru; C to 1 Ru; N to 2 Ru", "bonds_to_the_slab_Å": {"Al1–Ru(s)": [2.5, 2.54, 2.94], "C6–Ru(s)": [2.21, 2.35], "H7–Ru(s)": [1.87], "N14–Ru(s)": [2.15], "C15–Ru(s)": [2.22], "N20–Ru(s)": [2.12, 2.22]}, "own_bonds_Å": {"Al1–C2": 1.97, "C6–H7": 1.18, "Al1–N14": 1.97, "C10–N14": 1.47, "N14–C15": 1.44, "C15–C16": 1.51, "Al1–N20": 2.47, "C15–N20": 1.42, "N20–C21": 1.47}, "bader_charge_e": 0.07, "bader_charges_e": {"Al1": 2.12, "C2": -0.7, "C6": -0.36, "C10": 0.32, "N14": -1.24, "C15": 0.56, "C16": 0.03, "N20": -1.08, "C21": 0.29}, "work_function_eV": {"clean": 5.3, "with_it": 3.86}, "d_band_centre_of_the_bonded_atoms_when_clean_eV": -1.46, "largest_move_of_a_slab_atom_Å": 0.17, "wavenumbers_cm-1": "59 75 98 111 124 127 148 173 178 199 200 232 243 249 268 289 291 326 330 345 381 396 437 495 535 568 628 630 644 656 723 818 874 1000 1008 1074 1081 1088 1101 1127 1174 1199 1229 1243 1319 1347 1374 1389 1392 1401 1405 1409 1424 1427 1438 1448 1497 2147 2794 2875 2879 2898 2925 2928 2942 2949 2994 2997 3005 3006 3011 3042", "poses_and_their_eV_above_it_on_the_structures_mesh": [["Al to 3 Ru; C to 2 Ru; H to 1 Ru; N to 1 Ru; C to 1 Ru; N to 2 Ru", 0.0], ["Al to 3 Ru; C to 2 Ru; H to 1 Ru; N to 2 Ru; C to 1 Ru; N to 1 Ru", 0.01], ["Al to 3 Ru; C to 1 Ru; N to 1 Ru (×2)", 0.16]], "structure_Å": "Al1 0.00 0.00 2.13; C2 -0.63 -0.34 3.96; H3 -0.77 0.60 4.52; H4 -1.60 -0.87 3.95; H5 0.08 -0.96 4.54; C6 -1.55 2.15 1.92; H7 -2.17 3.16 1.86; H8 -2.23 1.56 2.55; H9 -0.72 2.52 2.55; C10 2.29 1.80 3.00; H11 3.30 2.16 2.71; H12 1.61 2.65 2.84; H13 2.29 1.53 4.07; N14 1.85 0.69 2.16; C15 2.63 -0.52 2.17; C16 3.68 -0.66 3.23; H17 3.23 -0.72 4.24; H18 4.37 0.19 3.20; H19 4.29 -1.56 3.06; N20 1.83 -1.64 1.81; C21 1.86 -2.82 2.69; H22 1.30 -2.62 3.62; H23 2.88 -3.14 2.92; H24 1.33 -3.67 2.18; Ru(s) 0.46 -1.43 0.08; Ru(s) -0.99 1.05 0.09; Ru(s) 1.79 1.02 0.03; Ru(s) -2.29 3.30 0.01; Ru(s) 3.12 -1.33 0.17"}, "doubts": ["Some of these results are doubtful; see the notes after them."], "notes_on_the_results": {"doubts": ["It is 0.16 eV higher in rev-vdW-DF2 in the lowest pose found with no bond past the usual limit.", "In DFT 2 of its 6 starts didn't stay whole, and the lowest of those became Al(Me-amd)(CH3)* + CH3*, so this minimum may be a high and short-lived one, whose energy is no guide to how strongly the face binds it."]}, "run_times": ["a search for a fragment's poses with the learned potential PET-MAD (88 atoms): 625 s on 16 vCPUs (AMD EPYC).", "relaxations with a learned potential, and not DFT (88 atoms): 26 s on one shared H100.", "rev-vdW-DF2 relaxation of a slab, 7 runs (64 to 88 atoms): 29 to 471 s each on 16 vCPUs (AMD EPYC).", "rev-vdW-DF2 single point on a slab, with a search for lower electronic states, 3 runs (64 to 88 atoms): 18 to 567 s each on 16 vCPUs (AMD EPYC, Intel Xeon).", "r²SCAN+rVV10 single point on a slab, with a search for lower electronic states, 2 runs (64 to 88 atoms): 115 to 638 s each on 16 vCPUs (AMD EPYC, Intel Xeon).", "optB88-vdW single point on a slab, with a search for lower electronic states, 2 runs (64 to 88 atoms): 35 to 77 s each on 16 vCPUs (AMD EPYC, Intel Xeon).", "RPBE single point on a slab, with a search for lower electronic states, 2 runs (64 to 88 atoms): 31 to 48 s each on 16 vCPUs (AMD EPYC).", "rev-vdW-DF2 force constants of an adsorbate by finite differences in the DFT code, 4 runs (88 atoms): 459 to 1,010 s each on 16 vCPUs (AMD EPYC, Intel Xeon)."]}